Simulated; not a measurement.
{"material": "amorphous Ge₄₆Se₄₀S₁₄", "family": "infrared chalcogenide glasses", "design": {"base": "Ge", "second": "S", "second_percent": 14, "third": "Se", "third_percent": 40, "fourth": null, "fourth_percent": 0}, "nominal_atomic_percent": {"Ge": 46.0, "S": 14.0, "Se": 40.0}, "method": "One cell of this glass, which learned potentials quenched from the melt and DFT then relaxed. One cell's values scatter about the glass's. The melts were cooled under a load, which was chosen to bring six trial glasses near their measured densities. So fast a quench leaves more disorder than a real glass has, and the composition may really crystallise or unmix. VASP then calculated the cells in r²SCAN+rVV10 at one k-point, without spin. A cell counts as relaxed if no force is over 0.15 eV/Å. A learned potential proposes how the ions follow a strain or a field, and directions in which it slides are pinned. That can leave one cell's modulus a fifth too high. The moduli are Voigt's averages, an upper bound. Neighbours are counted within 0.4 Å of the sum of their covalent radii but not across four-membered rings, and their means are over the atoms. The mean bond length averages each kind of bond's median. The formation energy is from the elements' crystals and molecules, whose runs had their own cutoff and k-meshes, with no correction. The electrons' responses are plain r²SCAN's. The spectrum is of independent electrons on a finer mesh, with the empty bands raised by HSE06's shift. Tauc's line is fitted where α is 100,000 to 400,000 per cm. The index is at 1550 nm, from that spectrum alone. The index leaves out the defects' absorption, below the Tauc gap or under 0.25 eV in r²SCAN. A nearly gapless cell's index can be a fifth from the others'.", "check_against_measurements": {"summary": "Against measurements on chalcogenide films and glasses, this method's mean error, and its root-mean-square error in a change, were: density 3% low and 4% (32 cases, and 1 with no value); Young's modulus 14% low and 20% (32 cases); index 7% high and 11% (18 cases); dielectric constant κ 4% high and 24% (8 cases, and 2 with no value); Tauc gap 22% low and 29% (27 cases). Over amorphous materials of all sorts, they were 1% high and 2% for 50 bond lengths, and 1% high and 13% for 53 coordination numbers. Between like materials the Tauc gap did no better than predicting no change. There were too few cases to judge dielectric constant κ. No formation energy or thermal conductivity was compared.", "properties": {"density": {"bar": "met", "least_change_taken_as_resolved": "10%"}, "Young's modulus": {"bar": "missed, with an error in a change of 20%, against a bar of 13% and 44% for predicting no change", "least_change_taken_as_resolved": "22%"}, "refractive index": {"bar": "missed, with an error in a change of 11%, against a bar of 3.5% and 22% for predicting no change", "least_change_taken_as_resolved": "13%"}, "mean bond length": {"bar": "missed, with an error in a change of 2.7% among films, against a bar of 2% and 22% for predicting no change", "least_change_taken_as_resolved": "4%"}, "mean coordination number": {"bar": "missed, with an error in a change of 13% (15% among films), against a bar of 10% and 69% for predicting no change", "least_change_taken_as_resolved": "17%"}}, "failed": {"Tauc gap, between like materials": "an error in a change of 29%, against a bar of 9% and 24% for predicting no change"}}, "atoms_in_the_cell": {"Ge": 46, "S": 14, "Se": 40}, "density_g_per_cm3": 4.196, "youngs_modulus_gpa": 25.634, "mean_coordination": 2.92, "mean_bond_length_angstrom": 2.409, "formation_energy_ev_per_atom": -0.16, "static_dielectric_constant": 13.353, "refractive_index": 2.974, "tauc_gap_ev": 0.979, "bulk_modulus_gpa": 17.297, "shear_modulus_gpa": 10.229, "electronic_dielectric_constant": 8.129, "hse06_gap_between_levels_at_gamma_ev": 1.166, "failures": [], "structure_from_the_learned_potential": {"cubic_cell_side_angstrom": 13.961, "positions_angstrom": {"Ge": [[10.95, 7.787, 0.566], [10.624, 11.248, 0.321], [2.42, 4.161, 7.666], [12.841, 10.286, 5.344], [5.444, 6.32, 13.144], [11.909, 2.988, 4.647], [11.508, 13.253, 10.778], [6.388, 5.647, 2.767], [11.614, 3.378, 2.155], [4.619, 5.675, 10.747], [13.049, 3.5, 9.944], [2.028, 13.717, 0.614], [11.052, 11.529, 6.44], [11.953, 0.975, 13.391], [13.774, 10.513, 10.07], [4.968, 9.197, 9.77], [10.671, 0.008, 5.944], [5.861, 2.398, 8.817], [1.741, 10.792, 11.832], [4.41, 0.286, 0.083], [10.487, 10.661, 8.763], [0.231, 8.501, 1.399], [1.524, 0.896, 9.634], [4.252, 9.983, 7.398], [6.976, 13.653, 5.417], [8.013, 3.694, 5.75], [5.135, 5.258, 5.977], [5.183, 12.657, 3.698], [10.74, 5.284, 0.653], [10.294, 3.292, 6.514], [1.289, 11.469, 3.111], [6.419, 1.954, 6.415], [2.664, 7.367, 1.439], [0.043, 5.202, 0.559], [4.831, 12.562, 9.806], [12.601, 9.922, 2.82], [3.381, 8.908, 11.622], [0.381, 1.524, 13.689], [2.52, 9.692, 5.565], [1.245, 2.512, 6.145], [7.79, 6.73, 13.838], [13.622, 8.347, 6.761], [13.095, 5.825, 7.198], [7.921, 10.481, 6.762], [7.001, 12.687, 0.977], [6.892, 1.881, 12.174]], "S": [[8.747, 4.658, 13.84], [12.82, 8.507, 13.529], [2.667, 7.04, 10.787], [8.82, 9.232, 8.395], [5.444, 12.398, 13.343], [3.679, 6.014, 7.463], [12.205, 12.673, 12.872], [1.325, 7.816, 5.32], [11.795, 9.44, 10.155], [7.678, 12.628, 7.331], [4.832, 6.468, 4.167], [13.481, 6.447, 2.309], [10.639, 8.74, 2.548], [10.217, 1.39, 7.695]], "Se": [[0.171, 3.024, 1.703], [10.946, 5.076, 7.975], [3.908, 12.368, 7.63], [6.413, 0.394, 10.025], [3.494, 2.809, 9.39], [9.017, 0.443, 4.302], [13.285, 12.747, 9.235], [8.961, 13.066, 13.76], [9.494, 10.461, 5.026], [5.055, 4.79, 1.016], [11.057, 1.575, 11.251], [6.306, 7.318, 9.914], [9.303, 8.279, 12.867], [0.909, 11.572, 5.714], [0.667, 5.376, 9.014], [9.491, 12.316, 10.158], [1.997, 5.814, 13.551], [12.669, 0.757, 4.795], [5.923, 0.69, 2.003], [10.506, 1.455, 1.249], [7.277, 5.625, 6.882], [13.804, 4.446, 5.229], [12.318, 4.751, 12.904], [6.895, 11.143, 2.677], [7.164, 3.643, 10.341], [6.03, 9.436, 5.893], [1.336, 11.408, 0.17], [13.706, 1.937, 8.077], [2.937, 12.816, 11.302], [1.049, 2.591, 11.612], [3.418, 10.137, 3.432], [1.081, 9.199, 8.553], [6.439, 10.945, 10.307], [7.925, 3.882, 3.375], [11.932, 12.13, 2.256], [4.475, 2.172, 12.666], [4.427, 8.54, 13.806], [1.965, 13.856, 2.949], [4.565, 3.006, 5.343], [7.603, 7.538, 2.123]]}}, "structure_relaxed_by_dft": {"cubic_cell_side_angstrom": 14.01, "positions_angstrom": {"Ge": [[11.019, 7.799, 0.633], [10.623, 11.274, 0.371], [2.352, 4.204, 7.635], [12.991, 10.281, 5.484], [5.508, 6.37, 13.107], [12.05, 2.894, 4.653], [11.501, 13.35, 10.87], [6.417, 5.642, 2.727], [11.676, 3.362, 2.196], [4.76, 5.713, 10.683], [12.924, 3.833, 9.711], [1.988, 13.783, 0.608], [11.143, 11.582, 6.456], [12.002, 0.986, 13.463], [13.885, 10.734, 10.179], [4.952, 9.234, 9.737], [10.622, 13.963, 5.958], [5.866, 2.418, 8.893], [1.763, 10.877, 11.895], [4.362, 0.3, 0.097], [10.576, 10.761, 8.785], [0.246, 8.496, 1.488], [1.503, 1.033, 9.731], [4.27, 10.073, 7.422], [6.949, 13.622, 5.481], [8.059, 3.619, 5.69], [5.144, 5.201, 5.944], [5.123, 12.617, 3.771], [10.816, 5.297, 0.688], [10.364, 3.256, 6.465], [1.315, 11.527, 3.148], [6.454, 1.911, 6.477], [2.694, 7.357, 1.335], [0.067, 5.203, 0.596], [4.816, 12.633, 9.865], [12.684, 9.932, 2.938], [3.309, 8.879, 11.527], [0.372, 1.531, 13.691], [2.513, 9.789, 5.644], [1.332, 2.281, 6.324], [7.845, 6.767, 13.879], [13.648, 8.486, 7.161], [13.038, 5.893, 6.77], [7.98, 10.487, 6.818], [6.964, 12.742, 1.022], [6.87, 1.857, 12.244]], "S": [[8.807, 4.692, 13.903], [12.89, 8.522, 13.649], [2.754, 6.912, 10.728], [8.892, 9.314, 8.512], [5.428, 12.482, 13.4], [3.669, 6.026, 7.378], [12.195, 12.722, 12.953], [1.275, 7.961, 5.543], [11.95, 9.574, 10.164], [7.728, 12.632, 7.395], [4.84, 6.423, 4.126], [13.555, 6.425, 2.381], [10.74, 8.714, 2.653], [10.194, 1.362, 7.674]], "Se": [[0.162, 2.994, 1.694], [10.987, 4.953, 8.018], [3.98, 12.481, 7.652], [6.433, 0.385, 10.079], [3.48, 2.93, 9.438], [8.979, 0.357, 4.299], [13.319, 12.932, 9.352], [8.934, 13.11, 13.878], [9.559, 10.453, 5.083], [5.148, 4.795, 0.909], [11.085, 1.618, 11.347], [6.372, 7.403, 9.787], [9.373, 8.326, 12.97], [0.973, 11.727, 5.698], [0.572, 5.542, 8.75], [9.527, 12.371, 10.2], [1.922, 5.876, 13.484], [12.63, 0.621, 4.808], [5.833, 0.673, 2.044], [10.569, 1.454, 1.275], [7.3, 5.546, 6.844], [0.114, 4.062, 5.043], [12.38, 4.754, 12.981], [6.837, 11.147, 2.688], [7.236, 3.607, 10.435], [6.085, 9.432, 5.951], [1.351, 11.473, 0.186], [13.665, 2.009, 8.17], [2.927, 12.928, 11.367], [1.009, 2.652, 11.702], [3.456, 10.149, 3.5], [1.289, 9.602, 8.689], [6.375, 10.985, 10.42], [7.912, 3.834, 3.312], [12.02, 12.124, 2.249], [4.417, 2.143, 12.667], [4.409, 8.582, 13.72], [1.945, 13.928, 2.959], [4.597, 2.945, 5.349], [7.635, 7.547, 2.127]]}}, "run_times": ["melt and quench on a learned NEP in LAMMPS, and an anneal on PET-MAD-S 1.6, 6 runs (100 atoms): 1,077 to 1,409 s each on 4 vCPUs (AMD EPYC).", "r²SCAN+rVV10 relaxation in VASP, 6 runs (100 atoms): 489 to 880 s each on 16 vCPUs (AMD EPYC, Intel Xeon).", "r²SCAN response to a field in VASP, 4 runs (100 atoms): 1,131 to 3,412 s each on 16 vCPUs (AMD EPYC, Intel Xeon).", "r²SCAN+rVV10 force constants in VASP, 4 runs (100 atoms): 390 to 745 s each on 16 vCPUs (AMD EPYC, Intel Xeon).", "r²SCAN+rVV10 elastic constants in VASP, 6 runs (100 atoms): 693 to 1,191 s each on 16 vCPUs (AMD EPYC, Intel Xeon).", "HSE06 levels in VASP, 4 runs (100 atoms): 198 to 324 s each on 16 vCPUs (AMD EPYC).", "r²SCAN optical spectrum in VASP, 4 runs (100 atoms): 396 to 619 s each on 16 vCPUs (AMD EPYC, Intel Xeon)."]}